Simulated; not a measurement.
{"formula": "Cu2MnSiSe4", "space_group": "Pmn2_1", "property": "dielectric response", "method": {"name": "r²SCAN finite displacements for the vibrations and the Born charges, by forces and Berry phases, and HSE06 perturbation theory for the electronic permittivity, at 0 K, in its magnetic order and averaged over that order's domains", "program": "dft", "known_error": "In our tests of this method on magnetic insulators in which HSE06 gave a value, most of them with a U, the electronic permittivity was typically 5% from the measured one (12 crystals, whose mean errors reached 10%), and the static one typically 7% (15, many measured at room temperature, whose mean errors reached 21%)."}, "notes": ["Perturbation theory here doesn't take r²SCAN with spin, so the electronic permittivity is HSE06's, on the same structure.", "The indices and the reflectance, at normal incidence, hold well below the gap and above the vibrations, and the polarisability is by Clausius and Mossotti's relation. A single permittivity is a mean over directions, and the single index and the reflectance follow from the mean electronic permittivity. The principal indices are listed lowest first, and the birefringence is their spread.", "Tensors have x along a and y in the plane of a and b, and a Born tensor is that of the atom at its site's listed position, with a row for each direction of the field. An element's sites are numbered in the structure's order.", "The listed frequencies are harmonic, at Γ and transverse, with each degenerate set given once. Stability away from Γ wasn't calculated.", "The static permittivity is for a cell that keeps its shape, so it leaves out any part from a piezoelectric strain.", "The remaining notes are on the crystal's structure and ground state.", "r²SCAN can choose the wrong magnetic order, or give one to a crystal that really has none."], "caution": "Some of these results are doubtful; see the notes after them.", "structure": {"cell": {"a": 7.906, "b": 6.755, "c": 6.498}, "sites": [["Cu", "4b", 0.2521, 0.1765, 0], ["Mn", "2a", 0, 0.6544, 0.0099], ["Si", "2a", 0, 0.3257, 0.5094], ["Se", "2a", 0, 0.3085, 0.1552], ["Se", "2a", 0, 0.6488, 0.6181], ["Se", "4b", 0.2343, 0.161, 0.6314]], "relaxed_in": "r²SCAN", "starting_structure": "a calculated one from the Materials Project"}, "values": {"static_permittivity": 8.6, "electronic_permittivity": 6.73, "ionic_permittivity": 1.87, "refractive_index": 2.6, "principal_refractive_indices": [2.551, 2.604, 2.63], "birefringence": 0.079, "reflectance_below_the_gap": 0.197, "electronic_polarisability_Å3_per_formula_unit": 27.2, "static_permittivity_tensor": [[8.6, 0, 0], [0, 8.26, 0], [0, 0, 8.95]], "electronic_permittivity_tensor": [[6.51, 0, 0], [0, 6.78, 0], [0, 0, 6.92]], "born_charges_e": [{"site": "Cu", "mean": 0.77, "tensor": [[0.73, 0.08, -0.03], [0.01, 0.79, 0.03], [0.04, -0.07, 0.81]]}, {"site": "Mn", "mean": 2.06, "tensor": [[2.18, 0, 0], [0, 1.82, 0.1], [0, -0.28, 2.19]]}, {"site": "Si", "mean": 2.63, "tensor": [[2.67, 0, 0], [0, 2.45, 0], [0, -0.06, 2.78]]}, {"site": "Se1", "mean": -1.53, "tensor": [[-0.91, 0, 0], [0, -1.47, 0.2], [0, 0.5, -2.21]]}, {"site": "Se2", "mean": -1.62, "tensor": [[-0.89, 0, 0], [0, -1.95, -0.54], [0, -0.36, -2.02]]}, {"site": "Se3", "mean": -1.55, "tensor": [[-2.25, 0.11, -0.09], [0.14, -1.22, 0.21], [-0.2, 0.13, -1.18]]}], "infrared_active_frequencies_cm-1": [56, 57, 67, 70, 70, 80, 94, 98, 99, 102, 130, 143, 150, 158, 162, 166, 170, 170, 172, 191, 192, 194, 200, 209, 210, 213, 217, 220, 226, 230, 385, 385, 396, 402, 409], "permittivity_that_each_adds": [0.01, 0.04, 0.0, 0.0, 0.0, 0.0, 0.0, 0.0, 0.0, 0.01, 0.06, 0.09, 0.0, 0.08, 0.04, 0.0, 0.01, 0.05, 0.02, 0.06, 0.01, 0.15, 0.26, 0.02, 0.03, 0.01, 0.09, 0.0, 0.08, 0.11, 0.21, 0.23, 0.0, 0.01, 0.16], "other_optical_frequencies_cm-1": [45, 50, 68, 86, 140, 179, 192, 200, 207, 392], "highest_polar_longitudinal_frequency_cm-1": 425}, "ground_state": {"method": "r²SCAN", "program": "dft", "energy_above_hull_meV_per_atom": 3, "magnetic_order": "antiferromagnetic"}, "notes_on_the_results": {"notes": ["Of the 1.87 that the ions add to the mean permittivity, 0.26 comes from the vibration at 200 cm⁻¹ (kinetic energy 51% Mn and 46% Se), 0.23 from that at 385 cm⁻¹ (83% Si and 17% Se) and 0.21 from that at 385 cm⁻¹ (83% Si and 17% Se). The lowest vibration that adds 0.1 or more is at 194 cm⁻¹ (66% Se and 29% Cu), and adds 0.15. The polar vibrations' mean frequency, weighted by what each adds and taken over inverse squares, is 214 cm⁻¹. That leaves out those under 130 cm⁻¹, which together add only 0.07.", "The lowest optical vibration's kinetic energy is 54% Cu and 46% Se, and the highest one's 84% Si and 16% Se.", "Where the gap without exact exchange is narrow or closed, as it is here, HSE06's electronic permittivity can be far off.", "For comparison, the crystal was relaxed again and calculated wholly in PBEsol, with a U of 3.9 eV on Mn. Its volume there is 1.1% smaller. Its gap on the k-mesh is then 0.87 eV. That gives a mean electronic permittivity of 8.95 and a static one of 10.8, with the lowest vibration at 41 cm⁻¹. That relaxation, and any run in PBEsol with phonons or Berry phases, count in this record's times, but not in its values.", "The remaining notes are on the crystal's structure and ground state.", "Without a U, the gap in r²SCAN of a compound with moments on an open d shell can be several times too narrow."]}, "run_times": {"this_property": ["r²SCAN finite-difference Γ-point phonons with their ground state (32 atoms, 32 k-points, spin-polarised): 2.2 h on 16 vCPUs (AMD EPYC).", "r²SCAN single point with Berry-phase polarisation, 49 runs (32 atoms, 96 k-points, spin-polarised): 19 to 31 min each on 16 vCPUs (AMD EPYC), summing to 19 h.", "HSE06 single point (32 atoms, 16 k-points, spin-polarised): 4.4 min on 16 vCPUs (AMD EPYC).", "HSE06 DFPT permittivity and Born charges with their ground state (32 atoms, 16 k-points, further k-points of its own for the field's response, spin-polarised): 2.7 h on 32 vCPUs (AMD EPYC).", "PBEsol+U single point (32 atoms, 16 k-points, spin-polarised): 48 s on 4 vCPUs (AMD EPYC).", "PBEsol+U single point, 2 runs (32 atoms, spin-polarised): 45 s (54 k-points) and 57 s (64 k-points) on 16 vCPUs (AMD EPYC).", "PBEsol+U relaxation (32 atoms, 32 k-points, spin-polarised, 6 steps): 55 s on 16 vCPUs (AMD EPYC).", "PBEsol+U single point with band energies, 2 runs (32 atoms, 54 k-points, spin-polarised): 39 s (bands at 6 k-points) and 4.5 min (bands at 91 k-points) on 16 vCPUs (AMD EPYC).", "PBEsol+U DFPT Γ-point phonons, permittivity and Born charges with their ground state (32 atoms, 32 k-points, spin-polarised): 5.4 h on 32 vCPUs (Intel Xeon).", "Together these used 605 vCPU-hours."]}}